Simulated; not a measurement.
{"formula": "Hf2Pd3", "space_group": "Cmcm", "property": "optical response and colour of a metal", "method": {"name": "r²SCAN", "program": "dft", "known_error": "In our tests on 21 metals, its reflectance near 633 nm missed the measured one by 4 percentage points in the median, but by 19 to 28 in copper, TiN and AuAl₂, and in an earlier test by 38 in VN."}, "notes": ["The spectrum is that of independent particles, without local fields or spin–orbit coupling. The free electrons' damping isn't calculated, but taken as 0.1 eV. The transitions between bands are smeared by 0.1 eV, and their lifetimes, which would smooth peaks and dips, are left out.", "A reflectance is a flat surface's at normal incidence, and the colour is that of its mirror reflection in daylight. They and ε are means over polarisations. The film is free-standing and has that mean ε, and the sunlight is AM1.5G. The sphere is far smaller than the wavelength, and a value for a range is a mean over photon energy. The dip is the lowest clear local minimum from 390 to 750 nm, and its place is only rough.", "The lowest plasmon is taken as the first energy at which ε₁ rises through zero with an ε₂ under 2, or under 5 if that zero is sharp. The strongest peak of energy loss can lie far higher. Over 8 eV ε₁ often grazes zero, so the plasmon can be many eV wide, and another zero could have counted. Its energy hasn't been tested against measurement."], "structure": {"cell": {"a": 14.784, "b": 4.858, "c": 4.841}, "sites": [["Hf", "8g", 0.11, 0.2433, 0.25], ["Pd", "4c", 0, 0.7265, 0.25], ["Pd", "8g", 0.1966, 0.7393, 0.25]], "relaxed_in": "r²SCAN", "starting_structure": "a calculated one from the Alexandria database"}, "values": {"unscreened_plasma_energy_of_free_electrons_eV": 4.1, "least_unscreened_plasma_energy_over_polarisations_eV": 3.41, "polarisation_of_plasmon_and_onset": "along c", "lowest_plasmon_eV": 11.66, "interband_onset_eV": null, "reflectance_percent": {"450 nm": 34, "550 nm": 38, "633 nm": 40, "650 nm": 40}, "permittivity_at_633_nm": {"ε1": 2.5, "ε2": 8.5}, "dip_in_reflectance": {"wavelength_nm": 480, "reflectance_percent": 33}, "interband_ε2": {"0.5 eV": 43, "0.75 eV": 43, "1 eV": 30, "1.25 eV": 17, "1.5 eV": 8.0, "2 eV": 8.0, "3 eV": 10, "5 eV": 15}, "colour_CIELAB": {"L*": 67, "a*": 0, "b*": 4, "C*": 4}, "sunlight_absorbed_by_an_opaque_piece_percent": 49, "daylight_through_a_10_nm_film_percent": 45, "width_of_hyperbolic_range_eV": 0.0, "absorption_of_a_small_sphere_in_water_um2_per_um3": {"400 to 700 nm": 15, "700 to 1350 nm": 9.4}, "mean_interband_ε2_from_800_to_2500_nm": 28}, "ground_state": {"method": "r²SCAN", "program": "dft", "energy_above_hull_meV_per_atom": 0, "magnetic_order": "none"}, "notes_on_the_results": {"notes": ["The free electrons' plasma energy is 4.10 eV (3.4 along a, 4.4 along b and 4.4 along c). The plasmon is given for light polarised along c, where the crystal conducts best. That polarisation's ε₁ first rises through zero at 2.04 eV, but with an ε₂ of 9.3 that is too damped to count as a plasmon. The lowest zero that is sharp, or has little loss, is the plasmon at 11.66 eV.", "Up to 8 eV, the mean ε₂ of the transitions between bands has a local peak of 16 at 4.5 eV. For light polarised along c, the ε₂ of the transitions between bands is already over 1 at 0.3 eV, the lowest energy that is looked at, so no onset is given. A clear window, in which it stays under 1 just above the plasmon, is looked for only where the plasmon lies under 5 eV.", "At 633 nm, by axis, ε is 9.2 + 5.5i along a, −0.96 + 9.9i along b and −0.88 + 10i along c. Depending on the polarisation, it reflects 30% along a, 44% along b and 44% along c, a contrast of 14 points.", "Between 0.5 and 5 eV, a small sphere of it in water absorbs with its most prominent peak at 2.40 eV, where its cross-section for each volume is 18 μm² per μm³ and ε is 1.5 + 7.6i for the polarisation that absorbs most. By 5 eV that cross-section has risen further, to 35. The sphere's plasmon needs ε₁ near −3.5 and a small ε₂.", "From 1.48 eV to 2.04 eV, ε₁ is negative for one polarisation and positive for another, and that is the widest of several such stretches. But to count as hyperbolic it has to be larger in size than ε₂ in both, and no such range is 0.05 eV wide. Within that stretch it comes nearest at 1.60 eV, where ε is 2.7 + 6.4i along a, −3.7 + 9.2i along b and −3.7 + 9.1i along c."]}, "run_times": {"this_property": ["r²SCAN single point with independent-particle optics (10 atoms, 324 k-points, 210 bands, k·p interpolation between the k-points): 4.1 min on 4 vCPUs (AMD EPYC)."]}}